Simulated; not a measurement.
{"formula": "SnS2", "space_group": "P-3m1", "property": "relaxed structure and ground state", "method": {"name": "r²SCANh", "program": "dft", "in_general": "The crystal is relaxed with density functional theory in a plane-wave PAW code, using r²SCANh, a hybrid of r²SCAN with a tenth of exact exchange, with spin. DFT starts from a learned potential's guess (PET-MAD or PET-OMat) where that lies near the starting structure, and from the starting structure too where the guess goes far. A few collinear magnetic orders are tried wherever a moment survives, and the relaxation keeps the starting symmetry unless such an order lowers it. All this is at 0 K, for perfectly ordered crystals, without zero-point energy, spin–orbit coupling, a Hubbard U or long-range dispersion forces. Here r²SCAN relaxes each crystal first and searches its magnetic orders. r²SCANh then relaxes it again on a coarser k-mesh, and its energy is corrected to the usual mesh by the change that r²SCAN shows between the two. That leaves an error of about 2 meV per atom in an insulator, and up to 20 in a metal. Where both functionals give a crystal no moments and a gap of over 0.15 eV, and r²SCAN shows that the coarser mesh displaces its structure, that is corrected in the same way."}, "values": {"volume_Å3_per_atom": 24.36, "density_g_per_cm3": 4.15, "formation_energy_eV_per_atom": -0.491, "band_gap_eV": 2.49, "least_direct_gap_eV": 2.8, "magnetic_order": "none"}, "structure": {"cell": {"a": 3.667, "c": 6.276}, "sites": [["Sn", "1a", 0, 0, 0], ["S", "2d", "1/3", "2/3", 0.2312]], "relaxed_in": "r²SCANh", "starting_structure": "a measured one from the Crystallography Open Database", "before_relaxation": {"space_group": "P-3m1", "cell": {"a": 3.646, "c": 5.893}, "sites": [["Sn", "1a", 0, 0, 0], ["S", "2d", "1/3", "2/3", 0.2473]]}}, "measured": ["Measured at 294 K: a = 3.646 Å and c = 5.893 Å (Dalton transactions, 2016; COD 7038079). The relaxed volume is 7.7% larger. In the measured cell, the relaxed fractional coordinates put every atom within 0.10 Å of its measured place."], "notes_on_the_results": {"notes": ["Relaxed SnS₂: space group P-3m1, 3 atoms in the primitive cell, 24.36 Å³ per atom, 4.15 g/cm³", "Neighbours: Sn has 6 S at 2.57 Å [SnS₆ octahedron]. S has 3 Sn at 2.57 Å. The shortest Sn–Sn distance is 3.67 Å.", "The strongest bonds, judged by their lengths, form layers, and the shortest contact between those is S–S at 3.98 Å.", "Formation energy: −0.491 eV per atom, from grey Sn (space group Fd-3m) and orthorhombic S₈ (space group Fddd).", "Magnetism: no moments.", "r²SCAN had relaxed the crystal to 24.44 Å³ per atom.", "Band gap (r²SCANh): 2.49 eV, indirect, from a point near k = (0.15, 0, 0.14) to a point near k = (0, 0.48, 0.32). The least direct gap is 2.80 eV, at a point near k = (0, 0.48, 0.24). On this structure r²SCAN's gap is 1.94 eV, and its least direct gap is 2.24 eV. Here k is in the reciprocal axes of the conventional cell."]}, "run_times": {"this_calculation": ["The learned potential PET-MAD, first guess at the structure, which DFT may not use (3 atoms): 9 s on 4 vCPUs (Intel Xeon).", "r²SCAN single point, 3 runs (3 atoms): from 1 s (75 k-points) to 4 s (144 k-points, spin-polarised) on 4 vCPUs (Intel Xeon), summing to 7 s.", "r²SCAN relaxation, 2 runs (3 atoms): 8 s (144 k-points, 10 steps) and 10 s (600 k-points, 6 steps) on 4 vCPUs (Intel Xeon).", "r²SCANh relaxation (3 atoms, 75 k-points, 4 steps): 43 s on 16 vCPUs (Intel Xeon).", "r²SCAN single point with band energies, 2 runs (3 atoms, 144 k-points): 2 s (bands at 31 k-points) and 4 s (bands at 127 k-points) on 4 vCPUs (Intel Xeon).", "r²SCANh single point with band energies (3 atoms, 144 k-points, bands at 3 k-points): 9 s on 16 vCPUs (Intel Xeon).", "Together these used 17 vCPU-minutes."]}}